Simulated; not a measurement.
{"formula": "Tl2Ag2MnO6", "space_group": "C2/m", "property": "magnetic ground state among collinear orders", "method": {"name": "r²SCAN", "program": "dft", "known_error": "On insulators without a U in our tests, it told rightly whether a magnet has a net moment or is an antiferromagnet in 124 of 135, missed measured ordered moments by 0.4 μB on average, and gave an order to 9 of 22 that really have none. Its competing phases and elements may have used any of our builds. Put on one zero, their energies agreed within 0.13 meV per atom in nine of ten, but about one magnetic run in fifty ended in another state."}, "notes": ["The moments are spins alone, and a site's is that within a sphere whose radius is about 0.4 of its atom's shortest bond.", "A label such as O1 counts that element's sites, in the structure's order.", "The values with spin–orbit coupling rest on a further run, with no atom moved and the spins started along c. All the others leave it out."], "caution": "Some of these results are doubtful; see the notes after them.", "values": {"magnetic_order": "antiferromagnetic", "kind_of_order_is_decided_in_this_method": true, "net_moment_μB_per_formula_unit": 0.0, "site_moments_μB": {"Mn": [2.54, -2.54], "O1": [0.04, -0.04], "O2": [0.05, -0.05, 0.02, -0.02]}, "with_spin_orbit": {"sizes_of_spin_moments_μB": {"Mn": 2.54}}, "without_it_on_the_same_k_points": {"sizes_of_spin_moments_μB": {"Mn": 2.54}}, "list_of_orders": [{"order": "the ground state's order (spins opposed in half of the Mn–Mn pairs at 5.62 Å, all at 5.65 Å and none at 6.14 Å)", "energy_meV_per_magnetic_atom": -26}, {"order": "spins opposed in half of the Mn–Mn pairs at 5.62 Å, all at 5.65 Å and all at 6.14 Å", "energy_meV_per_magnetic_atom": -25}, {"order": "spins opposed in all of the Mn–Mn pairs at 5.62 Å, none at 5.65 Å and none at 6.14 Å", "energy_meV_per_magnetic_atom": -20}, {"order": "spins opposed in all of the Mn–Mn pairs at 5.62 Å, none at 5.65 Å and all at 6.14 Å", "energy_meV_per_magnetic_atom": -19.9}, {"order": "parallel spins", "energy_meV_per_magnetic_atom": 0}]}, "structure": {"cell": {"a": 5.652, "b": 9.726, "c": 6.146, "beta": 92.02}, "sites": [["Tl", "4g", 0, 0.3364, 0], ["Ag", "4h", 0, 0.1499, 0.5], ["Mn", "2a", 0, 0, 0], ["O", "4i", 0.2904, 0, 0.163], ["O", "8j", 0.1267, 0.1452, 0.8242]], "relaxed_in": "r²SCAN", "starting_structure": "a calculated one from the Alexandria database"}, "ground_state": {"method": "r²SCAN", "program": "dft", "energy_above_hull_meV_per_atom": 73}, "notes_on_the_results": {"notes": ["By their coarse meshes of k-points, the list's energies can be several meV off.", "Spins are opposed in half of the Mn–Mn pairs at 5.62 Å and in all at 5.65 Å. The spins form alternating (110) layers, 4.9 Å apart.", "This is the lowest state found from 11 collinear starts. The list's distances and energies, per Mn, are from rougher runs with fewer k-points, on the structure relaxed from parallel spins. With the two compared states relaxed and with the full k-points, this state lies 26 meV per Mn below parallel spins. The list leaves out further states, from −0.1 up.", "By our own fit to the orders' energies, the Mn–Mn pairs at 5.62 Å favour opposed spins, yet this order has half of them parallel. So a non-collinear order, which this search leaves out, is likely to be lower.", "Without a U, the gap in r²SCAN of a compound with moments on an open d shell can be several times too narrow."]}}